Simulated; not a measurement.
{"material": "amorphous Ti₇₄Ba₂₆ oxide", "nominal_atomic_percent": {"Ba": 9.49, "O": 63.5, "Ti": 27.01}, "how_its_cells_were_made": "The learned potential PET-MAD-S 1.6 cooled 6 melts of about 100 atoms (starting temperature 3400 to 3900 K) at 74 to 87 K/ps, with its pressure corrected to DFT's, to 45% of their starting temperature, and then to 300 K in a few ps. VASP, in r²SCAN+rVV10 without spin, then relaxed each glass's atoms and volume at 0 K. Springs kept the hot anions from pairing. So fast a quench leaves more disorder than a real glass has, and the composition may really crystallise or unmix.", "cells": 6, "density": {"method": "The volume that VASP's r²SCAN+rVV10 gave after the learned potential's quench.", "known_error": "It was 4% from the measured density (root mean square) in 45 oxide glasses and dense films.", "g_per_cm3": 4.42}, "thermal_conductivity": {"method": "Calculated by the harmonic theory of Allen and Feldman, in r²SCAN+rVV10 without spin, by our plane-wave PAW DFT code. That relaxed each cell's atoms again at its volume, to 0.003 eV/Å, and found its force constants by perturbation theory, at 500 eV and Γ. They were interpolated to 4×4×4 wavevectors, with the long-ranged forces of the Born charges. A mode's diffusivity sums its couplings to the others by the heat flux, and we gave that sum's delta function a Gaussian's standard deviation of 1.1 meV, which is four spacings of the lower half of the modes. The modes have Bose–Einstein statistics, and the structure is frozen at every temperature. Anharmonicity, the long free paths of sound waves, any electrons' heat and a film's interfaces are left out.", "known_error": "It usually reads low, and it failed its check on films. For about 55 bulk oxide glasses at room temperature, it gave a median 0.8 of the measured value, and 0.65 to 1.1 for eight in ten. About a quarter of those were measured as diffusivities, which we multiplied by our own heat capacities. For 19 oxide and nitride films the median was 0.8 too, but that range was 0.5 to 1.6, and it predicted the changes between one laboratory's films no better than assuming none. In–Zn and In–Ga–Zn oxides read 0.45 to 0.75, and no oxide of Hf or Zr could be checked. Other temperatures are nearly unchecked, and the cold values can be much lower still, as Si₃N₄'s was at 100 K.", "numerical_tests": "In tests on three to fourteen oxide cells each, other k-points, a higher cutoff or HSE06 moved the value at 300 K by under 2%. Twice the atoms moved Al₂O₃'s by 2%, and SiO₂'s by −1 ± 8%. VASP's force constants, with our own sum, agreed within 3% in two cells.", "cautions": ["Some of these results are doubtful; see the notes after them."], "at_300_k_w_per_m_k": 0.803, "its_standard_error_over_the_cells": 0.008, "by_cell_at_300_k_w_per_m_k": {"1": 0.808, "2": 0.802, "3": 0.768, "4": 0.811, "5": 0.83, "6": 0.8}, "thermal_diffusivity_at_300_k_mm2_per_s": 0.35, "by_temperature_w_per_m_k": {"100 K": 0.391, "150 K": 0.546, "200 K": 0.66, "250 K": 0.743, "300 K": 0.803, "400 K": 0.88, "500 K": 0.924, "600 K": 0.951}, "notes_on_the_results": {"cautions": ["In cell 4, some interpolated modes away from Γ are imaginary, and are left out."]}}, "minimum_thermal_conductivity": {"method": "Cahill and Pohl's formula, for comparison, with the speeds of sound from Voigt's averages of VASP's r²SCAN+rVV10 elastic constants. For those a learned potential proposed how the ions follow a strain.", "known_error": "For about 75 oxides and nitrides, the value at 300 K was a median 1.0 times the measured one, and 0.7 to 1.6 for eight in ten. Such cells' Young's moduli average about a fifth under the measured ones, so the speeds are probably a tenth low.", "longitudinal_and_transverse_speeds_km_per_s": [5.28, 2.78], "at_300_k_w_per_m_k": 0.94, "at_high_temperature_w_per_m_k": 1.1}, "thermodynamics": {"method": "Our harmonic sums over the same r²SCAN+rVV10 modes of our DFT code, at constant volume.", "known_error": "They weren't checked against measurements. They leave out anharmonicity, expansion, the glass transition and the configurational entropy.", "heat_capacity_j_per_g_k": {"100 K": 0.218, "150 K": 0.326, "200 K": 0.41, "250 K": 0.473, "300 K": 0.519, "400 K": 0.579, "500 K": 0.614, "600 K": 0.635}, "vibrational_entropy_at_300_k_j_per_k_and_mole_of_atoms": 20.2, "zero_point_energy_mev_per_atom": 68.9}, "vibrations": {"method": "Our sums over the same harmonic r²SCAN+rVV10 modes and Allen–Feldman diffusivities of our DFT code, with the cells pooled. A participation ratio is 1 where all atoms share a mode's energy equally.", "known_error": "They weren't checked against measurements. In four cells of various glasses, VASP's wavenumbers agreed within about 5 cm⁻¹ (root mean square). So small a cell describes the lowest band poorly, and overstates a localised mode's participation ratio.", "columns": ["per cent of the modes", "their mean diffusivity in mm²/s", "per cent of the conductivity at 300 K", "their mean participation ratio at Γ", "per cent of the infrared intensity at Γ, by the Born charges of every cell"], "by_wavenumber_per_cm": {"0 to 50": [2.2, 0.702, 5.9, 0.11, 0.2], "50 to 100": [8.4, 0.444, 14.0, 0.16, 1.0], "100 to 150": [8.4, 0.412, 12.8, 0.36, 2.1], "150 to 200": [8.4, 0.374, 11.2, 0.44, 2.7], "200 to 250": [8.7, 0.34, 10.2, 0.45, 5.3], "250 to 300": [8.5, 0.332, 9.4, 0.44, 7.1], "300 to 350": [8.0, 0.313, 7.8, 0.42, 9.3], "350 to 400": [7.0, 0.3, 6.1, 0.39, 8.7], "400 to 450": [6.6, 0.277, 5.0, 0.36, 10.1], "450 to 500": [5.9, 0.28, 4.1, 0.34, 9.4], "500 to 550": [5.3, 0.264, 3.2, 0.31, 10.1], "550 to 600": [4.5, 0.281, 2.6, 0.3, 9.2], "600 to 650": [4.2, 0.294, 2.4, 0.28, 7.8], "650 to 700": [3.3, 0.275, 1.5, 0.26, 6.2], "700 to 750": [2.3, 0.35, 1.2, 0.26, 4.0], "750 to 800": [3.1, 0.287, 1.2, 0.26, 3.0], "800 to 850": [2.9, 0.253, 0.9, 0.18, 1.7], "850 to 900": [1.7, 0.218, 0.4, 0.12, 1.5], "900 to 950": [0.5, 0.109, 0.1, 0.05, 0.5]}}, "dielectric_response": {"method": "Perturbation theory in r²SCAN+rVV10 by our DFT code, on a shifted 2×2×2 mesh, with the ions' part from the harmonic modes at Γ. One soft mode can dominate that part in a cell, so these are medians over every cell.", "known_error": "These weren't themselves checked against measurements. In 356 oxide cells both constants were a median 2% above those of a method in VASP, whose static constant erred by about 25% against measured oxides. That one was 1.6 to 1.8 times too high for five of nine films with much La or Zr, and only 0.4 to 0.6 of the four highest measured constants, those of Nb₂O₅, SrTa₂O₆, LaLuO₃ and a bismuth borate.", "electronic_dielectric_constant": 4.49, "static_dielectric_constant": 22.9, "mean_born_charges_e": {"Ba": 2.91, "O": -2.45, "Ti": 4.74}}, "run_times": ["r²SCAN+rVV10 relaxation, perturbation theory with a field and Allen–Feldman sums in our DFT code, 6 runs (99 to 101 atoms): 535 to 625 s each on 16 vCPUs (AMD EPYC, Intel Xeon)."]}